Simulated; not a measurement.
{"formula": "CsC4O2N2H3S", "space_group": "C2/m", "property": "Raman spectrum", "method": {"name": "harmonic modes at Γ, from force constants, Born charges and Raman tensors by perturbation theory in r²SCAN, with Placzek's formula for a powder's areas at 532 nm and 300 K, off resonance", "program": "The DFT code, with our own scripts for the modes, their symmetries and their areas", "known_error": "In our tests on 40 insulators, half of 110 measured Raman lines were met within 1.4%, and nine in ten within 7%; the line of largest area was the one that is measured strongest in 8 of 10 crystals (whose spectra we took from memory), and no efficiency was set against a measured one."}, "notes": ["Strongest means of largest area. Widths aren't calculated, and a narrow line may stand taller.", "Only a few kinds of bond are examined in naming a mode's motion, so it may also stretch others.", "The remaining notes are on the crystal's structure and ground state.", "The gap in r²SCAN is typically 20 to 30% too narrow, by our tests."], "caution": "Some of these results are doubtful; see the notes after them.", "structure": {"cell": {"a": 8.12, "b": 11.847, "c": 7.777, "beta": 101.13}, "sites": [["Cs", "4g", 0, 0.2455, 0], ["C", "4i", 0.1838, 0, 0.7113], ["C", "4i", 0.2672, 0, 0.3798], ["C", "8j", 0.2091, 0.1027, 0.6321], ["O", "8j", 0.1992, 0.1991, 0.6975], ["N", "8j", 0.25, 0.0968, 0.4656], ["H", "4i", 0.1527, 0, 0.8401], ["H", "8j", 0.2311, 0.3277, 0.5946], ["S", "4i", 0.3063, 0, 0.1738]], "relaxed_in": "r²SCAN", "starting_structure": "a measured one from the Crystallography Open Database"}, "values": {"lines_allowed_by_symmetry": 39, "strongest_line_cm-1": 92, "strongest_line_percent_of_area": 15, "strongest_line_efficiency_1e-9_per_cm_per_sr": 150, "total_efficiency_1e-9_per_cm_per_sr": 1000, "lines": [{"frequency_cm-1": 32, "symmetry": "Ag", "area_percent_of_strongest": null, "kinetic_energy_and_motion": "Cs 89%"}, {"frequency_cm-1": 45, "symmetry": "Bg", "area_percent_of_strongest": null, "kinetic_energy_and_motion": "Cs 94%"}, {"frequency_cm-1": 68, "symmetry": "Ag", "area_percent_of_strongest": 98, "kinetic_energy_and_motion": "S 67%"}, {"frequency_cm-1": 73, "symmetry": "Bg", "area_percent_of_strongest": 2, "kinetic_energy_and_motion": "Cs 94%"}, {"frequency_cm-1": 92, "symmetry": "Ag", "area_percent_of_strongest": 100, "kinetic_energy_and_motion": "C 44%, O 34%"}, {"frequency_cm-1": 113, "symmetry": "Ag", "area_percent_of_strongest": 8, "kinetic_energy_and_motion": "C 35%, S 26%, N 20%; shifts C₄H₃O₂N₂S groups"}, {"frequency_cm-1": 114, "symmetry": "Bg", "area_percent_of_strongest": 69, "kinetic_energy_and_motion": "O 63%; turns C₄H₃O₂N₂S groups"}, {"frequency_cm-1": 123, "symmetry": "Bg", "area_percent_of_strongest": 16, "kinetic_energy_and_motion": "S 55%, O 16%"}, {"frequency_cm-1": 157, "symmetry": "Ag", "area_percent_of_strongest": 2, "kinetic_energy_and_motion": "N 47%, O 16%, S 16%; bends C₄H₃O₂N₂S groups"}, {"frequency_cm-1": 169, "symmetry": "Bg", "area_percent_of_strongest": 2, "kinetic_energy_and_motion": "O 44%, C 39%"}, {"frequency_cm-1": 215, "symmetry": "Bg", "area_percent_of_strongest": "<1", "kinetic_energy_and_motion": "N 78%; bends C₄H₃O₂N₂S groups"}, {"frequency_cm-1": 218, "symmetry": "Ag", "area_percent_of_strongest": 9, "kinetic_energy_and_motion": "C 52%, O 43%; bends C₄H₃O₂N₂S groups"}, {"frequency_cm-1": 287, "symmetry": "Bg", "area_percent_of_strongest": 8, "kinetic_energy_and_motion": "O 38%, S 33%, N 17%; bends C₄H₃O₂N₂S groups"}, {"frequency_cm-1": 406, "symmetry": "Ag", "area_percent_of_strongest": 14, "kinetic_energy_and_motion": "O 75%, S 21%; bends C₄H₃O₂N₂S groups"}, {"frequency_cm-1": 466, "symmetry": "Ag", "area_percent_of_strongest": 21, "kinetic_energy_and_motion": "C 39%, S 35%; bends C₄H₃O₂N₂S groups"}, {"frequency_cm-1": 517, "symmetry": "Bg", "area_percent_of_strongest": 4, "kinetic_energy_and_motion": "N 37%, C 31%, O 26%; bends C₄H₃O₂N₂S groups"}, {"frequency_cm-1": 608, "symmetry": "Bg", "area_percent_of_strongest": 1, "kinetic_energy_and_motion": "C 38%, O 33%, N 17%; bends C₄H₃O₂N₂S groups"}, {"frequency_cm-1": 617, "symmetry": "Ag", "area_percent_of_strongest": 52, "kinetic_energy_and_motion": "O 56%, C 30%; bends C₄H₃O₂N₂S groups"}, {"frequency_cm-1": 646, "symmetry": "Ag", "area_percent_of_strongest": 4, "kinetic_energy_and_motion": "C 79%; bends C₄H₃O₂N₂S groups"}, {"frequency_cm-1": 727, "symmetry": "Ag", "area_percent_of_strongest": 4, "kinetic_energy_and_motion": "H 48%, C 35%, N 17%; bends C₄H₃O₂N₂S groups"}, {"frequency_cm-1": 730, "symmetry": "Bg", "area_percent_of_strongest": "<1", "kinetic_energy_and_motion": "C 83%; bends C₄H₃O₂N₂S groups"}, {"frequency_cm-1": 802, "symmetry": "Ag", "area_percent_of_strongest": 3, "kinetic_energy_and_motion": "C 63%, H 32%; bends C₄H₃O₂N₂S groups"}, {"frequency_cm-1": 907, "symmetry": "Bg", "area_percent_of_strongest": "<1", "kinetic_energy_and_motion": "H 90%; bends C₄H₃O₂N₂S groups"}, {"frequency_cm-1": 941, "symmetry": "Ag", "area_percent_of_strongest": 2, "kinetic_energy_and_motion": "H 80%; bends C₄H₃O₂N₂S groups"}, {"frequency_cm-1": 949, "symmetry": "Ag", "area_percent_of_strongest": 5, "kinetic_energy_and_motion": "C 38%, N 30%, H 22%"}, {"frequency_cm-1": 1010, "symmetry": "Bg", "area_percent_of_strongest": "<1", "kinetic_energy_and_motion": "N 41%, H 33%, C 21%"}, {"frequency_cm-1": 1014, "symmetry": "Ag", "area_percent_of_strongest": 21, "kinetic_energy_and_motion": "N 64%, C 20%"}, {"frequency_cm-1": 1216, "symmetry": "Ag", "area_percent_of_strongest": 14, "kinetic_energy_and_motion": "C 48%, H 32%, N 19%; stretches C–N"}, {"frequency_cm-1": 1249, "symmetry": "Bg", "area_percent_of_strongest": 5, "kinetic_energy_and_motion": "C 44%, H 41%, N 15%"}, {"frequency_cm-1": 1328, "symmetry": "Bg", "area_percent_of_strongest": "<1", "kinetic_energy_and_motion": "C 52%, O 27%, H 17%"}, {"frequency_cm-1": 1370, "symmetry": "Ag", "area_percent_of_strongest": 47, "kinetic_energy_and_motion": "C 83%"}, {"frequency_cm-1": 1454, "symmetry": "Bg", "area_percent_of_strongest": 1, "kinetic_energy_and_motion": "C 46%, N 22%, H 20%"}, {"frequency_cm-1": 1493, "symmetry": "Bg", "area_percent_of_strongest": "<1", "kinetic_energy_and_motion": "H 47%, C 46%"}, {"frequency_cm-1": 1572, "symmetry": "Ag", "area_percent_of_strongest": 33, "kinetic_energy_and_motion": "C 45%, H 24%, N 16%"}, {"frequency_cm-1": 1657, "symmetry": "Bg", "area_percent_of_strongest": "<1", "kinetic_energy_and_motion": "C 59%, H 28%"}, {"frequency_cm-1": 1677, "symmetry": "Ag", "area_percent_of_strongest": 2, "kinetic_energy_and_motion": "C 43%, H 40%"}, {"frequency_cm-1": 3083, "symmetry": "Bg", "area_percent_of_strongest": 8, "kinetic_energy_and_motion": "H 92%; stretches N–H"}, {"frequency_cm-1": 3098, "symmetry": "Ag", "area_percent_of_strongest": 69, "kinetic_energy_and_motion": "H 91%; stretches N–H"}, {"frequency_cm-1": 3214, "symmetry": "Ag", "area_percent_of_strongest": 50, "kinetic_energy_and_motion": "H 92%; stretches C–H"}], "optical_modes_by_where_symmetry_allows_them": {"Raman": "21Ag + 18Bg", "infrared": "16Au + 20Bu"}, "mean_electronic_permittivity": 2.95}, "ground_state": {"method": "r²SCAN", "program": "dft", "energy_above_hull_meV_per_atom": 74, "magnetic_order": "none"}, "notes_on_the_results": {"notes": ["Its lines under 50 cm⁻¹ aren't counted among the strongest, in the shares or in the efficiencies. They lie close to the laser's own line, and their areas go nearly as the inverse square of an unsure frequency. As calculated, and in percent of the strongest line above 50 cm⁻¹, those areas are 6 at 32 and 17 at 45 cm⁻¹.", "The line at 68 cm⁻¹ is 98% as strong as the strongest, so a small error could make them change places.", "In the vibration at 92 cm⁻¹, with the largest move of an atom taken as 0.1 Å, the first-order changes of length include −0.02 to +0.07 Å for Cs–O (3.12 to 3.15 Å long, and changing most at 3.12) and −0.01 to +0.02 Å for Cs–S (3.77 to 3.90 Å long).", "For the three strongest lines above 50 cm⁻¹, the sites with at least 15% of the kinetic energy are: O (34%), C3 (24%) and C1 (19%) in the Ag line at 92 cm⁻¹; S (67%) in the Ag line at 68 cm⁻¹; H2 (91%) in the Ag line at 3098 cm⁻¹. An element's sites are numbered in the structure's order.", "In its harmonic spectrum, by frozen waves, a mode at Γ or on the zone's boundary is too soft, beside the calculation's noise, to be sure of its frequency or that it's real."]}, "run_times": {"this_property": ["r²SCAN DFPT Γ-point phonons, permittivity and Born charges with their ground state (26 atoms, 24 k-points, further k-points of its own for the field's response): 64 s on 16 vCPUs (Intel Xeon).", "r²SCAN DFPT Raman tensors and χ⁽²⁾ with their ground state (26 atoms, 18 k-points, 3×3×3 k-mesh for the density and further k-points of its own for the field's response): 59 s on 16 vCPUs (Intel Xeon).", "Together these used 33 vCPU-minutes."]}}